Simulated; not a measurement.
{"formula": "Fr2PuCl6", "space_group": "P-3m1", "property": "refractive index and optical absorption", "method": {"name": "r²SCAN+rVV10 by independent particles, moved to HSE06's gap, without excitons, local fields, phonons or spin–orbit coupling", "program": "dft", "known_error": "We have no test on magnets, and in our tests on 54 other crystals with direct gaps over 1.2 eV, it missed the refractive index measured below the gap by 3% on average."}, "notes": ["Spin–orbit coupling, which is left out, splits a partly filled f shell, and may change the gap and this spectrum markedly.", "The onsets share the error of HSE06's gap. We have no test on such magnets, and in our tests on four magnetic dioxides of actinides HSE06 missed the measured gap by 0.3 eV on average.", "The remaining notes are on the crystal's structure and ground state.", "Nearly all the compounds of Fr from which the hull is built are copies of like elements' compounds, so a missing competing phase is likelier than usual.", "A partly filled 5f shell has several states in r²SCAN, and a calculation can end in one that is up to 0.1 eV per atom above the lowest, with another gap and another ranking of the magnetic orders.", "r²SCAN puts the filled 5f levels of plutonium too high and the empty ones too low, so the real gap may be much wider than r²SCAN's, as it was by 1.5 to 2 eV in our tests of three dioxides.", "r²SCAN+rVV10 can choose the wrong magnetic order, or give one to a crystal that really has none."], "caution": "Some of these results are doubtful; see the notes after them.", "values": {"refractive_index_at_long_wavelengths": 1.78, "electronic_permittivity": 3.16, "refractive_index_at_589_nm": 1.81, "refractive_index_at_589_nm_by_polarisation": {"across c": 1.81, "along c": 1.82}, "birefringence_at_long_wavelengths": 0.003, "birefringence_at_589_nm": 0.007, "abbe_number": 26, "onset_of_direct_absorption_at_1_per_μm_eV": 2.91, "onset_above_band_gap_eV": 0.05, "onset_of_direct_absorption_at_10_per_μm_eV": 4.01, "direct_absorption_at_589_nm_per_μm": 0, "efficiency_of_an_ideal_solar_cell_0.5_μm_thick_by_direct_absorption_percent": 2.3}, "structure": {"cell": {"a": 7.441, "c": 6.093}, "sites": [["Fr", "2d", "1/3", "2/3", 0.266], ["Pu", "1a", 0, 0, 0], ["Cl", "6i", 0.1658, 0.8342, 0.7573]], "relaxed_in": "r²SCAN+rVV10", "starting_structure": "a guess, made by putting other elements into another crystal's structure, with its cell estimated from like compounds, by learned potentials and a fit to DFT's volumes"}, "ground_state": {"method": "r²SCAN+rVV10", "program": "dft", "energy_above_hull_meV_per_atom": 0, "magnetic_order": "ferromagnetic", "kind_of_order_is_decided_in_this_method": false}, "notes_on_the_results": {"notes": ["Every transition is moved up by 1.59 eV, which makes the least direct gap 2.89 eV, as in HSE06. The band gap in HSE06 is 2.86 eV, and without phonons nothing is absorbed between the two.", "The transition across r²SCAN+rVV10's least direct gap, at Γ, is forbidden or nearly so: its Kane energy 2|p|²/m is under 0.01 eV. The first transition at that point whose mean Kane energy is 1 eV or more lies 2.93 eV higher.", "Some polarisation reaches 1 per μm at 2.89 eV, and each has done so by 3.64 eV. But they don't all reach it at once until 3.96 eV. By axis, it is first reached at 3.63 eV across c and 2.89 eV along c.", "Up to 10 eV, the mean ε₂, smoothed by 0.1 eV, has 5 peaks, of which the lowest in energy and the most prominent are 1.0 at 4.1 eV, 2.1 at 5.9 eV, 2.1 at 7.0 eV and 2.6 at 8.7 eV.", "Sunlight (AM1.5G) offers 2.7 mA/cm² above the band gap of 2.86 eV, of which a film 500 nm thick on a mirror, with no reflection at its front, absorbs 1.0. With only the radiative loss of a perfect absorber with that gap, a film's efficiency would be 2.3%. That is as uncertain as the absorption near the edge.", "The shift exceeds the gap that it corrects, so the strength of the absorption near the edge is uncertain. Where that absorption is strong, the index is uncertain too, even at long wavelengths. In a magnet one shift for all transitions is crude, and those within an ion's own shell, which colour many such crystals, are missing. With Pu, spin–orbit coupling could lower the edge by anything from almost nothing to about 1.2 eV, and no value from this spectrum is corrected for that. If p, d or f levels of Pu form a band edge, spin–orbit coupling mixes them, which can brighten a weak or forbidden transition, though not one that parity forbids, and can shrink the spread between polarisations. r²SCAN+rVV10 misplaces the f levels of Pu, so the transitions from or to them are unreliable.", "The remaining notes are on the crystal's structure and ground state.", "The ground state's moments on plutonium are the spins alone, without the orbital moments that spin–orbit coupling brings. The real moments on plutonium, and their order, may be quite different, or they may vanish.", "The magnetic order is undecided, since the lowest states are too close to rank with confidence.", "The magnetic order is in doubt, since the runs that ranked the orders may have filled the orbitals differently."]}, "run_times": {"this_property": ["HSE06 single point with band energies, 2 runs (9 atoms, 36 k-points, bands at 2 k-points, spin-polarised): 3.2 to 3.4 min each on 32 vCPUs (Intel Xeon).", "PBEsol+U single point, 2 runs (9 atoms, 9 k-points, spin-polarised): 9 to 13 s each on 4 vCPUs (Intel Xeon).", "PBEsol+U search for the lowest filling of the orbitals (9 atoms, 9 k-points, spin-polarised, light settings): 78 s on 4 vCPUs (Intel Xeon).", "r²SCAN+rVV10 single point with independent-particle optics, 2 runs (9 atoms, 150 k-points, spin-polarised): 2.6 min (1 k-point for the optics, 28 empty bands) and 20 min (63 empty bands, k·p interpolation between the k-points) on 4 vCPUs (Intel Xeon).", "Together these used 5.1 vCPU-hours."]}}